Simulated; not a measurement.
{"formula": "Ca3Ru2O7", "space_group": "Cmc2_1", "property": "dielectric response", "method": {"name": "PBEsol+U (U = 3.5 eV on Ru) perturbation theory, at 0 K, in its magnetic order", "program": "dft", "known_error": "In our tests of PBEsol on magnetic insulators, nearly all with a U, the electronic permittivity was typically 17% above the measured one (17 crystals, whose mean errors ran from 5 to 40%), and the static one typically 15% off, mostly too high, and at worst by about 43% (19, many measured at room temperature), but no tested crystal had a moment on a 4d or 5d metal."}, "notes": ["HSE06, or a U, can also open a gap in a crystal that is really a metal, and an insulator's response then doesn't apply to it.", "The indices and the reflectance, at normal incidence, hold well below the gap and above the vibrations, and the polarisability is by Clausius and Mossotti's relation. A single permittivity is a mean over directions, and the single index and the reflectance follow from the mean electronic permittivity. The principal indices are listed lowest first, and the birefringence is their spread.", "Tensors have x along a and y in the plane of a and b.", "The listed frequencies are harmonic, at Γ and transverse, with each degenerate set given once. Stability away from Γ wasn't calculated.", "The static permittivity is for a cell that keeps its shape, so it leaves out any part from a piezoelectric strain.", "The remaining notes are on the crystal's structure and ground state.", "Without a U, r²SCAN can turn an insulating oxide or halide with moments into a metal.", "r²SCAN can give a metal moments that are too large, or that the real one lacks, and can choose the wrong order."], "caution": "Some of these results are doubtful; see the notes after them.", "structure": {"cell": {"a": 19.456, "b": 5.373, "c": 5.548}, "sites": [["Ca", "4a", 0, 0.2339, 0], ["Ca", "8b", 0.1883, 0.2431, 0.1151], ["Ru", "8b", 0.0988, 0.2525, 0.5595], ["O", "4a", 0, 0.3379, 0.5803], ["O", "8b", 0.0806, 0.052, 0.26], ["O", "8b", 0.1169, 0.4503, 0.8541], ["O", "8b", 0.1986, 0.1795, 0.5381]], "relaxed_in": "r²SCAN", "starting_structure": "a calculated one from the Materials Project"}, "values": {"static_permittivity": 19.7, "electronic_permittivity": 8.64, "ionic_permittivity": 11.0, "refractive_index": 2.94, "principal_refractive_indices": [2.719, 2.998, 3.086], "birefringence": 0.367, "reflectance_below_the_gap": 0.242, "electronic_polarisability_Å3_per_formula_unit": 24.7, "static_permittivity_tensor": [[20.6, 0, 0.4], [0, 20.5, 0], [0.4, 0, 17.8]], "electronic_permittivity_tensor": [[8.94, 0, 0.26], [0, 9.52, 0], [0.26, 0, 7.44]], "born_charges_e": [{"site": "Ca1", "mean": 2.81, "tensor": [[2.55, 0.03, 0.15], [0.14, 2.25, -0.06], [-0.24, -0.23, 3.63]]}, {"site": "Ca2", "mean": 2.13, "tensor": [[2.53, -0.08, -0.18], [0.42, 2.6, 0.04], [0.03, -0.08, 1.26]]}, {"site": "Ca3", "mean": 2.8, "tensor": [[2.31, -0.07, 0.01], [0.2, 2.46, 0.05], [0.34, 0.3, 3.62]]}, {"site": "Ru1", "mean": 4.71, "tensor": [[4.4, -0.33, -0.71], [-0.09, 5.04, 0.43], [0.98, -0.11, 4.68]]}, {"site": "Ru2", "mean": 4.96, "tensor": [[5.11, -2.37, 1.17], [0.15, 6.17, -0.51], [0.2, 0.25, 3.59]]}, {"site": "O1", "mean": -2.79, "tensor": [[-1.87, 0.01, -0.34], [0.09, -1.74, 0.06], [-0.38, 0.01, -4.76]]}, {"site": "O2", "mean": -2.26, "tensor": [[-2.91, -1.3, 0.27], [-1.66, -3.02, 0.25], [0.14, 0.12, -0.85]]}, {"site": "O3", "mean": -2.59, "tensor": [[-2.85, 2.28, -0.37], [1.35, -3.73, 0.23], [-0.24, -0.03, -1.19]]}, {"site": "O4", "mean": -2.52, "tensor": [[-3.22, 1.29, 0.28], [1.83, -3.14, -0.31], [-0.23, 0.1, -1.21]]}, {"site": "O5", "mean": -1.87, "tensor": [[-1.55, 0.11, 0.14], [-0.08, -1.43, 0.29], [-0.6, 0.01, -2.64]]}, {"site": "O6", "mean": -2.69, "tensor": [[-1.59, 0.14, 0.1], [0.17, -1.66, -0.03], [0.01, -0.02, -4.83]]}, {"site": "O7", "mean": -2.67, "tensor": [[-2.93, -2.28, -0.52], [-1.38, -3.79, -0.54], [0.01, -0.25, -1.29]]}], "infrared_active_frequencies_cm-1": [97, 103, 140, 142, 153, 160, 165, 168, 178, 183, 188, 190, 193, 200, 211, 217, 218, 221, 224, 229, 230, 231, 244, 248, 249, 249, 260, 267, 271, 276, 282, 292, 302, 305, 309, 312, 317, 326, 328, 340, 350, 352, 377, 384, 396, 398, 399, 403, 416, 417, 429, 443, 445, 462, 478, 521, 525, 529, 530, 559, 561, 568, 599, 625, 631, 648, 663, 688, 693], "permittivity_that_each_adds": [0.07, 0.1, 0.0, 0.12, 0.0, 0.0, 0.02, 0.33, 0.1, 0.0, 1.11, 0.0, 0.16, 0.03, 0.0, 0.1, 0.15, 0.08, 0.26, 0.02, 0.05, 0.06, 0.27, 0.0, 0.0, 0.27, 0.11, 0.06, 0.21, 0.39, 0.36, 0.01, 0.27, 0.0, 0.03, 0.0, 0.15, 0.21, 0.03, 0.05, 0.13, 0.93, 0.24, 0.03, 0.01, 0.01, 0.05, 0.02, 0.18, 0.1, 0.12, 0.15, 0.02, 0.35, 0.06, 1.11, 0.04, 0.59, 0.6, 0.26, 0.51, 0.3, 0.0, 0.0, 0.0, 0.01, 0.0, 0.0, 0.0], "other_optical_frequencies_cm-1": [], "highest_polar_longitudinal_frequency_cm-1": 693}, "ground_state": {"method": "r²SCAN", "program": "dft", "energy_above_hull_meV_per_atom": 7, "magnetic_order": "ferromagnetic", "kind_of_order_is_decided_in_this_method": false}, "notes_on_the_results": {"notes": ["In r²SCAN the gap is under 0.3 eV, so the crystal was relaxed again in PBEsol+U, with a U of 3.5 eV on Ru. These results are for that crystal, and the structure that is given is the one from which it began. The new cell is 0.8% smaller, with the space group P2_1, and its gap on the k-mesh is 0.59 eV. Any axes, sites and symmetries in these results are that group's.", "The least direct gap is only 0.84 eV in PBEsol+U, whose gaps are usually too narrow, so the electronic permittivity and the figures that follow from it may be too large. In our tests r²SCAN's ε∞ was 7% above measurement in GaAs, but 29% in Cu₂O, whose band edge has d states.", "Of the 11.0 that the ions add to the mean permittivity, 1.11 comes from the vibration at 188 cm⁻¹ (kinetic energy 67% Ca, 21% O and 12% Ru), 1.11 from that at 521 cm⁻¹ (91% O) and 0.93 from that at 352 cm⁻¹ (73% O and 23% Ru). The lowest vibration that adds 0.1 or more is at 103 cm⁻¹ (53% Ru, 26% O and 21% Ca), and adds 0.10. The polar vibrations' mean frequency, weighted by what each adds and taken over inverse squares, is 278 cm⁻¹. That leaves out those under 103 cm⁻¹, which together add only 0.07.", "The lowest optical vibration's kinetic energy is 53% Ru, 27% O and 19% Ca, and the highest one's 99% O.", "The crystal has no gap in r²SCAN, and a separate run found one of 0.52 eV in HSE06.", "With so narrow a gap the electronic permittivity can be far off.", "The remaining notes are on the crystal's structure and ground state.", "Learned potentials relaxed some other structures of this formula and put them higher, and DFT didn't calculate them, so one may still be lower.", "The magnetic order is undecided, since the lowest states are too close to rank with confidence.", "The ground state leaves out spin–orbit coupling, which is strong on Ru, and can change or remove the moments, and with them the order and any gap."]}, "run_times": {"this_property": ["PBEsol+U single point, 10 runs (24 atoms, spin-polarised): from 27 s to 2.3 min (both of those: 36 k-points) on 4 vCPUs, summing to 10 min.", "PBEsol+U single point (24 atoms, 192 k-points, spin-polarised): 73 s on 16 vCPUs (AMD EPYC).", "PBEsol+U search for the lowest filling of the orbitals, 3 runs (24 atoms, spin-polarised, light settings): from 38 s (12 k-points) to 6.4 min (15 k-points) on 4 vCPUs, summing to 12 min.", "PBEsol+U relaxation, 4 runs (24 atoms, spin-polarised): from 46 s (72 k-points, 2 steps) to 2.1 min (72 k-points, 8 steps) on 16 vCPUs (AMD EPYC), summing to 6.0 min.", "PBEsol+U single point with band energies, 2 runs (24 atoms, 140 k-points, spin-polarised): 52 s (bands at 35 k-points) and 66 s (bands at 149 k-points) on 16 vCPUs (AMD EPYC).", "PBEsol+U DFPT Γ-point phonons, permittivity and Born charges with their ground state (24 atoms, 72 k-points, 640-point k-mesh for the field's response in a reduced basis, spin-polarised): 19 min on 32 vCPUs (AMD EPYC).", "Together these used 14 vCPU-hours."]}}